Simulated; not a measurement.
{"formula": "CaWON2", "space_group": "P1", "property": "Raman spectrum", "method": {"name": "harmonic modes at Γ, from force constants, Born charges and Raman tensors by perturbation theory in r²SCAN, with Placzek's formula for a powder's areas at 532 nm and 300 K, off resonance", "program": "The DFT code, with our own scripts for the modes, their symmetries and their areas", "known_error": "In our tests on 40 insulators, half of 110 measured Raman lines were met within 1.4%, and nine in ten within 7%; the line of largest area was the one that is measured strongest in 8 of 10 crystals (whose spectra we took from memory), and no efficiency was set against a measured one."}, "notes": ["Strongest means of largest area. Widths aren't calculated, and a narrow line may stand taller.", "Only a few kinds of bond are examined in naming a mode's motion, so it may also stretch others.", "Stability away from Γ wasn't calculated.", "The values leave out spin–orbit coupling."], "caution": "Some of these results are doubtful; see the notes after them.", "structure": {"cell": {"a": 5.516, "b": 5.533, "c": 9.632, "alpha": 74.29, "beta": 73.61, "gamma": 60.7}, "sites": [["Ca", "1a", 0, 0, 0], ["Ca", "1a", 0.2383, 0.2488, 0.2526], ["Ca", "1a", 0.4919, 0.49, 0.4991], ["Ca", "1a", 0.7449, 0.7788, 0.7348], ["W", "1a", 0.0939, 0.1504, 0.6344], ["W", "1a", 0.3542, 0.3984, 0.8727], ["W", "1a", 0.6291, 0.6328, 0.1173], ["W", "1a", 0.8778, 0.8561, 0.3672], ["O", "1a", 0.0791, 0.9032, 0.5303], ["O", "1a", 0.5181, 0.0271, 0.5312], ["O", "1a", 0.5618, 0.3766, 0.0441], ["O", "1a", 0.7846, 0.2494, 0.3019], ["N", "1a", 0.0203, 0.4843, 0.0339], ["N", "1a", 0.2112, 0.3155, 0.7521], ["N", "1a", 0.232, 0.717, 0.255], ["N", "1a", 0.2987, 0.7505, 0.7863], ["N", "1a", 0.487, 0.9447, 0.992], ["N", "1a", 0.6839, 0.8099, 0.2595], ["N", "1a", 0.7647, 0.2073, 0.7671], ["N", "1a", 0.9605, 0.4802, 0.502]], "relaxed_in": "r²SCAN", "starting_structure": "a calculated one from the Open Quantum Materials Database"}, "values": {"lines_allowed_by_symmetry": 57, "strongest_line_cm-1": 840, "strongest_line_percent_of_area": 8, "strongest_line_efficiency_1e-9_per_cm_per_sr": 6800, "total_efficiency_1e-9_per_cm_per_sr": 86000, "lines": [{"frequency_cm-1": 66, "symmetry": "A", "area_percent_of_strongest": 17, "kinetic_energy_and_motion": "N 52%, Ca 18%, W 18%"}, {"frequency_cm-1": 81, "symmetry": "A", "area_percent_of_strongest": 11, "kinetic_energy_and_motion": "W 55%, N 20%, Ca 16%"}, {"frequency_cm-1": 88, "symmetry": "A", "area_percent_of_strongest": 25, "kinetic_energy_and_motion": "W 48%, Ca 24%, N 16%"}, {"frequency_cm-1": 97, "symmetry": "A", "area_percent_of_strongest": 15, "kinetic_energy_and_motion": "W 40%, N 31%, Ca 17%"}, {"frequency_cm-1": 111, "symmetry": "A", "area_percent_of_strongest": 30, "kinetic_energy_and_motion": "W 46%, Ca 23%, O 18%"}, {"frequency_cm-1": 119, "symmetry": "A", "area_percent_of_strongest": 60, "kinetic_energy_and_motion": "W 49%, Ca 31%"}, {"frequency_cm-1": 135, "symmetry": "A", "area_percent_of_strongest": 10, "kinetic_energy_and_motion": "Ca 51%, W 40%"}, {"frequency_cm-1": 139, "symmetry": "A", "area_percent_of_strongest": 9, "kinetic_energy_and_motion": "Ca 54%, W 32%"}, {"frequency_cm-1": 161, "symmetry": "A", "area_percent_of_strongest": 16, "kinetic_energy_and_motion": "Ca 57%, W 25%"}, {"frequency_cm-1": 168, "symmetry": "A", "area_percent_of_strongest": 15, "kinetic_energy_and_motion": "Ca 57%, W 29%"}, {"frequency_cm-1": 173, "symmetry": "A", "area_percent_of_strongest": 12, "kinetic_energy_and_motion": "Ca 75%"}, {"frequency_cm-1": 180, "symmetry": "A", "area_percent_of_strongest": 17, "kinetic_energy_and_motion": "Ca 69%, W 19%"}, {"frequency_cm-1": 181, "symmetry": "A", "area_percent_of_strongest": 26, "kinetic_energy_and_motion": "Ca 70%, W 18%"}, {"frequency_cm-1": 188, "symmetry": "A", "area_percent_of_strongest": 11, "kinetic_energy_and_motion": "Ca 56%, W 32%"}, {"frequency_cm-1": 196, "symmetry": "A", "area_percent_of_strongest": 15, "kinetic_energy_and_motion": "Ca 60%, W 18%"}, {"frequency_cm-1": 201, "symmetry": "A", "area_percent_of_strongest": 13, "kinetic_energy_and_motion": "W 44%, Ca 36%"}, {"frequency_cm-1": 205, "symmetry": "A", "area_percent_of_strongest": 17, "kinetic_energy_and_motion": "Ca 42%, W 40%"}, {"frequency_cm-1": 210, "symmetry": "A", "area_percent_of_strongest": 10, "kinetic_energy_and_motion": "Ca 70%, W 21%"}, {"frequency_cm-1": 216, "symmetry": "A", "area_percent_of_strongest": 32, "kinetic_energy_and_motion": "Ca 46%, W 39%"}, {"frequency_cm-1": 221, "symmetry": "A", "area_percent_of_strongest": 3, "kinetic_energy_and_motion": "Ca 73%"}, {"frequency_cm-1": 230, "symmetry": "A", "area_percent_of_strongest": 7, "kinetic_energy_and_motion": "Ca 55%, W 31%"}, {"frequency_cm-1": 235, "symmetry": "A", "area_percent_of_strongest": 4, "kinetic_energy_and_motion": "W 71%, Ca 16%"}, {"frequency_cm-1": 248, "symmetry": "A", "area_percent_of_strongest": 59, "kinetic_energy_and_motion": "W 56%, Ca 15%"}, {"frequency_cm-1": 254, "symmetry": "A", "area_percent_of_strongest": 49, "kinetic_energy_and_motion": "N 42%, O 28%, Ca 15%"}, {"frequency_cm-1": 262, "symmetry": "A", "area_percent_of_strongest": 35, "kinetic_energy_and_motion": "N 30%, Ca 30%, O 27%"}, {"frequency_cm-1": 267, "symmetry": "A", "area_percent_of_strongest": 42, "kinetic_energy_and_motion": "O 37%, W 28%, Ca 18%"}, {"frequency_cm-1": 278, "symmetry": "A", "area_percent_of_strongest": 22, "kinetic_energy_and_motion": "O 38%, N 34%, W 18%"}, {"frequency_cm-1": 283, "symmetry": "A", "area_percent_of_strongest": 46, "kinetic_energy_and_motion": "N 65%, O 25%"}, {"frequency_cm-1": 300, "symmetry": "A", "area_percent_of_strongest": 5, "kinetic_energy_and_motion": "N 74%, O 19%"}, {"frequency_cm-1": 302, "symmetry": "A", "area_percent_of_strongest": 24, "kinetic_energy_and_motion": "N 46%, O 39%"}, {"frequency_cm-1": 307, "symmetry": "A", "area_percent_of_strongest": 15, "kinetic_energy_and_motion": "N 57%"}, {"frequency_cm-1": 314, "symmetry": "A", "area_percent_of_strongest": 21, "kinetic_energy_and_motion": "O 44%, N 38%"}, {"frequency_cm-1": 329, "symmetry": "A", "area_percent_of_strongest": 26, "kinetic_energy_and_motion": "N 63%, O 30%"}, {"frequency_cm-1": 344, "symmetry": "A", "area_percent_of_strongest": 31, "kinetic_energy_and_motion": "N 48%, O 42%"}, {"frequency_cm-1": 355, "symmetry": "A", "area_percent_of_strongest": 39, "kinetic_energy_and_motion": "N 62%, O 22%"}, {"frequency_cm-1": 382, "symmetry": "A", "area_percent_of_strongest": 6, "kinetic_energy_and_motion": "O 50%, N 46%"}, {"frequency_cm-1": 405, "symmetry": "A", "area_percent_of_strongest": 20, "kinetic_energy_and_motion": "N 63%, O 34%"}, {"frequency_cm-1": 424, "symmetry": "A", "area_percent_of_strongest": 1, "kinetic_energy_and_motion": "O 57%, N 39%"}, {"frequency_cm-1": 437, "symmetry": "A", "area_percent_of_strongest": 10, "kinetic_energy_and_motion": "N 73%, O 25%"}, {"frequency_cm-1": 460, "symmetry": "A", "area_percent_of_strongest": 1, "kinetic_energy_and_motion": "N 64%, O 34%"}, {"frequency_cm-1": 477, "symmetry": "A", "area_percent_of_strongest": 4, "kinetic_energy_and_motion": "N 72%, O 24%"}, {"frequency_cm-1": 481, "symmetry": "A", "area_percent_of_strongest": 8, "kinetic_energy_and_motion": "N 76%, O 20%"}, {"frequency_cm-1": 492, "symmetry": "A", "area_percent_of_strongest": 3, "kinetic_energy_and_motion": "N 69%, O 26%"}, {"frequency_cm-1": 502, "symmetry": "A", "area_percent_of_strongest": 4, "kinetic_energy_and_motion": "N 70%, O 28%"}, {"frequency_cm-1": 511, "symmetry": "A", "area_percent_of_strongest": 2, "kinetic_energy_and_motion": "N 89%"}, {"frequency_cm-1": 537, "symmetry": "A", "area_percent_of_strongest": 2, "kinetic_energy_and_motion": "O 65%, N 33%"}, {"frequency_cm-1": 563, "symmetry": "A", "area_percent_of_strongest": 4, "kinetic_energy_and_motion": "O 73%, N 25%"}, {"frequency_cm-1": 588, "symmetry": "A", "area_percent_of_strongest": 2, "kinetic_energy_and_motion": "O 83%"}, {"frequency_cm-1": 597, "symmetry": "A", "area_percent_of_strongest": 2, "kinetic_energy_and_motion": "O 72%, N 26%"}, {"frequency_cm-1": 742, "symmetry": "A", "area_percent_of_strongest": 71, "kinetic_energy_and_motion": "N 94%; stretches W–N"}, {"frequency_cm-1": 761, "symmetry": "A", "area_percent_of_strongest": 65, "kinetic_energy_and_motion": "N 94%; stretches W–N"}, {"frequency_cm-1": 777, "symmetry": "A", "area_percent_of_strongest": 47, "kinetic_energy_and_motion": "N 95%; stretches W–N"}, {"frequency_cm-1": 821, "symmetry": "A", "area_percent_of_strongest": 72, "kinetic_energy_and_motion": "N 92%; stretches W–N"}, {"frequency_cm-1": 840, "symmetry": "A", "area_percent_of_strongest": 100, "kinetic_energy_and_motion": "N 94%; stretches W–N"}, {"frequency_cm-1": 977, "symmetry": "A", "area_percent_of_strongest": 36, "kinetic_energy_and_motion": "N 90%; stretches W–N"}, {"frequency_cm-1": 1027, "symmetry": "A", "area_percent_of_strongest": 2, "kinetic_energy_and_motion": "N 94%; stretches W–N"}, {"frequency_cm-1": 1067, "symmetry": "A", "area_percent_of_strongest": 3, "kinetic_energy_and_motion": "N 95%; stretches W–N"}], "optical_modes_by_where_symmetry_allows_them": {"Raman and infrared": "57A"}, "mean_electronic_permittivity": 8.79}, "ground_state": {"method": "r²SCAN", "program": "dft", "energy_above_hull_meV_per_atom": 0, "magnetic_order": "none"}, "notes_on_the_results": {"notes": ["The line at 821 cm⁻¹ is 72% as strong as the strongest, so the calculation's error could make them change places.", "In the vibration at 840 cm⁻¹, with the largest move of an atom taken as 0.1 Å, the first-order changes of length include −0.10 to +0.11 Å for W–N (1.77 to 2.11 Å long, and changing most at 1.77), −0.02 to +0.02 Å for W–O (1.93 to 2.29 Å long) and −0.03 to +0.01 Å for Ca–N (2.44 to 2.88 Å long, and changing most at 2.44).", "For the three strongest lines, the sites with at least 15% of the kinetic energy are: N5 (24%) and N8 (23%) in the A line at 840 cm⁻¹; N4 (38%) and N7 (38%) in the A line at 821 cm⁻¹; N1 (46%) and N8 (22%) in the A line at 742 cm⁻¹. An element's sites are numbered in the structure's order.", "With a least direct gap of only 1.22 eV in r²SCAN, the Raman strengths are rough, and in our test a gap of 1.2 eV gave ZnO the wrong strongest line. They grow fast as a gap narrows, so any error in the gap shows in them, and a laser of 2.33 eV that is near the real gap, or above it, gives other strengths, by resonance.", "Polar modes are given at their transverse frequencies, with only the Raman area that is scattered within about 15 cm⁻¹ of those. Their longitudinal and oblique waves scatter at other frequencies, up to 1074 cm⁻¹, and are left out of the lines, the total and the shares.", "The remaining notes are on the crystal's structure and ground state.", "At its size, the gap in r²SCAN is typically 20 to 40% too narrow, by our tests, and can be under half the real one."]}, "run_times": {"this_property": ["r²SCAN DFPT Γ-point phonons, permittivity and Born charges with their ground state (20 atoms, 108 k-points, further k-points of its own for the field's response): 2.9 min on 16 vCPUs (AMD EPYC).", "r²SCAN DFPT Raman tensors and χ⁽²⁾ with their ground state (20 atoms, 48 k-points, 144-point k-mesh for the density and further k-points of its own for the field's response): 8.3 min on 16 vCPUs (AMD EPYC).", "Together these used 3.0 vCPU-hours."]}}